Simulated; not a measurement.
{"formula": "Bi2ZrS5", "space_group": "Cmcm", "property": "relaxed structure and formation energy", "method": {"name": "r²SCAN+rVV10", "program": "dft"}, "notes": ["A learned potential took the relaxation's first steps, and DFT finished it. No distortion of lower symmetry was looked for, except any that an order of spins or orbitals brings, so the crystal may be unstable against one.", "The values with spin–orbit coupling rest on a further run, with no atom moved. All the others leave it out. In our tests on four compounds of Pb, formation energies lay 0.12 eV per atom below measured enthalpies on average without the coupling, and 0.03 below with it.", "The hull is built from a list of measured and predicted phases of these elements, in the same method. Most of those were relaxed by a learned potential and then loosely by DFT, which in a few left the potential's cell as it was.", "In our tests the cohesive energies of 22 transition metals missed by 0.4 eV per atom on average, and a compound carries its elements' errors in proportion.", "Without spin–orbit coupling, which lowers free atoms of Tl, Pb, Bi and Po, the cohesive energy is too high.", "A label such as S1 counts that element's sites, in the structure's order.", "Our list of phases has no other structure of this formula, so none was compared.", "Without spin–orbit coupling, the gap in r²SCAN+rVV10 of a compound of Pb, Bi or Po can be far wider than the real one, as it is in PbTe and Bi₂Te₃.", "With spin–orbit coupling a gap in r²SCAN+rVV10 is usually too narrow, so it needn't be nearer the real one than the gap without."], "structure": {"cell": {"a": 5.304, "b": 13.257, "c": 12.836}, "sites": [["Bi", "8f", 0, 0.144, 0.0605], ["Zr", "4c", 0, 0.8027, 0.25], ["S", "4c", 0, 0.2697, 0.25], ["S", "8f", 0, 0.0532, 0.6235], ["S", "8f", 0, 0.3106, 0.5859]], "relaxed_in": "r²SCAN+rVV10", "before_relaxation": {"source": "a calculated one from the Alexandria database", "space_group": "Cmcm", "cell": {"a": 5.318, "b": 13.572, "c": 12.945}, "sites": [["Bi", "8f", 0, 0.1434, 0.06], ["Zr", "4c", 0, 0.8052, 0.25], ["S", "4c", 0, 0.2672, 0.25], ["S", "8f", 0, 0.0533, 0.6236], ["S", "8f", 0, 0.3049, 0.5848]]}}, "values": {"formation_energy_eV_per_atom": -0.837, "energy_above_hull_meV_per_atom": 120, "cohesive_energy_eV_per_atom": 4.14, "band_gap_eV": 1.4, "gap_is_direct": false, "least_direct_gap_eV": 1.59, "density_g_per_cm3": 4.93, "volume_Å3_per_atom": 28.21, "magnetic_order": "none", "formation_energy_with_spin_orbit_eV_per_atom": -0.752, "band_gap_with_spin_orbit_eV": 1.13, "least_direct_gap_with_spin_orbit_eV": 1.3, "dimensions_of_bonding": 3, "is_polar": false, "nearest_neighbours_Å": {"Zr–S": 2.51, "Bi–S": 2.65}, "neighbours": {"Bi": "6 S at 2.65 to 2.95 Å", "Zr": "6 S (2 at 2.51, 2 at 2.59 and 2 at 2.69 Å) [ZrS₆ octahedron, angles 81 to 109°]", "S1": "2 Zr at 2.69 Å and 2 Bi at 2.95 Å", "S2": "1 Zr at 2.51 Å and 2 Bi at 2.65 and 2.74 Å", "S3": "1 Zr at 2.59 Å and 3 Bi (2 at 2.74 and 1 at 2.90 Å)"}, "lowest_mixture_of_other_formulas": [{"formula": "Bi2S3", "space_group": "Pnma", "share_of_atoms": 0.625, "formation_energy_eV_per_atom": -0.454, "structure_is_from": "the Materials Project"}, {"formula": "ZrS2", "space_group": "P-3m1", "share_of_atoms": 0.375, "formation_energy_eV_per_atom": -1.796, "structure_is_from": "the Materials Project"}], "energy_above_that_mixture_meV_per_atom": 120}, "notes_on_the_results": {"notes": ["Through its 6 S, Bi shares edges with 3 Bi and 3 Zr, and corners with 3 Bi (Bi–S–Bi 111 to 151°) and 1 Zr. Through its 6 S, Zr shares edges with 6 Bi, and corners with 2 Bi and 2 Zr (Zr–S–Zr 161°).", "The formation energy is relative to rhombohedral Bi, ω-Zr (lower in r²SCAN+rVV10 than its usual form) and orthorhombic S₈.", "No moments survive from a start with parallel spins.", "The band gap is indirect, from a point near k = (0.55, 0.09, 0) to the zone-boundary point k = (0, 1, 0). The least direct gap lies at the zone-boundary point k = (0, 1, 0). Here k is in the reciprocal axes of the conventional cell."], "on_the_method": {"known_error": "On compounds with a large volume per atom in our tests, it missed measured formation enthalpies by 0.06 eV per atom and volumes by 1.7% on average. Its competing phases and elements may have used any of our builds. Put on one zero, their energies agreed within 0.13 meV per atom in nine of ten, but about one magnetic run in fifty ended in another state."}}, "run_times": {"relaxation_and_ground_state": ["The learned potential PET-MAD, first guess at the structure, which DFT may not use (16 atoms): 20 s on 4 vCPUs (Intel Xeon).", "r²SCAN+rVV10 single point, 3 runs (16 atoms): from 10 s (16 k-points) to 19 s (80 k-points) on 4 vCPUs (AMD EPYC), summing to 44 s.", "r²SCAN+rVV10 relaxation (16 atoms, 24 k-points, 7 steps): 13 s on 16 vCPUs (AMD EPYC).", "r²SCAN+rVV10 single point with band energies (16 atoms, 24 k-points, bands at 50 k-points): 10 s on 16 vCPUs (AMD EPYC).", "r²SCAN+rVV10 single point with band energies, 4 runs (16 atoms, 24 k-points): from 16 s (bands at 10 k-points) to 20 s (bands at 15 k-points) on 4 vCPUs (AMD EPYC), summing to 70 s.", "r²SCAN+rVV10+SOC single point with band energies, 2 runs (16 atoms, 16 k-points): 13 s (bands at 10 k-points) and 26 s (with a search for the band edges over many further k-points) on 16 vCPUs (AMD EPYC).", "Together these used 25 vCPU-minutes."]}}